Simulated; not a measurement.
{"formula": "La2Pd3Sn5", "space_group": "Ibam", "property": "relaxed structure and formation energy", "method": {"name": "r²SCAN", "program": "dft", "known_error": "On alloys and other crystals with few anions or none in our tests, it missed measured formation enthalpies by 0.05 eV per atom and volumes by 1.5% on average. Its competing phases and elements may have used any of our builds. Put on one zero, their energies agreed within 0.13 meV per atom in nine of ten, but about one magnetic run in fifty ended in another state."}, "notes": ["A learned potential took the relaxation's first steps, and DFT finished it. No distortion of lower symmetry was looked for, except any that an order of spins or orbitals brings, so the crystal may be unstable against one.", "The values with spin–orbit coupling rest on a further run, with no atom moved. All the others leave it out.", "The hull is built from a list of measured and predicted phases of these elements, in the same method. Most of those were relaxed by a learned potential and then loosely by DFT, which in a few left the potential's cell as it was.", "In our tests the cohesive energies of 22 transition metals missed by 0.4 eV per atom on average, and a compound carries its elements' errors in proportion.", "The states at the Fermi level are averaged over about 0.1 eV.", "A label such as Pd1 counts that element's sites, in the structure's order.", "The formation energy is relative to double hcp La, fcc Pd (ferromagnetic in r²SCAN, unlike the real metal; the moments lower that metal by about 10 meV per Pd atom) and grey Sn.", "Our list of phases has no other structure of this formula, so none was compared.", "r²SCAN puts grey tin, the reference for Sn, about 0.1 eV per atom too far below white tin, the metal (against the real difference in Mehl et al., arXiv:2010.07168). So a metal's formation energy can be about 0.1 eV too high for each Sn atom, as our fit to measured intermetallics also finds, with a wide scatter. That changes its energy above the hull only where elemental Sn is a competing phase."], "values": {"formation_energy_eV_per_atom": -0.794, "energy_above_hull_meV_per_atom": 0, "cohesive_energy_eV_per_atom": 4.44, "band_gap_eV": 0.0, "states_at_fermi_level_per_eV_per_atom": 0.33, "unenhanced_sommerfeld_coefficient_mJ_per_K2_per_mol_of_atoms": 0.78, "density_g_per_cm3": 8.38, "volume_Å3_per_atom": 23.58, "magnetic_order": "none", "formation_energy_with_spin_orbit_eV_per_atom": -0.792, "band_gap_with_spin_orbit_eV": 0.0, "states_at_fermi_level_with_spin_orbit_per_eV_per_atom": 0.33, "dimensions_of_bonding": 3, "is_polar": false, "nearest_neighbours_Å": {"Pd–Sn": 2.6, "La–Sn": 3.24}, "neighbours": {"La": "10 Sn at 3.24 to 3.57 Å and 3 Pd (1 at 3.40 and 2 at 3.59 Å)", "Pd1": "6 Sn (4 at 2.72 and 2 at 2.96 Å) and 2 Pd at 3.32 Å", "Pd2": "5 Sn (1 at 2.60, 2 at 2.67 and 2 at 2.71 Å) and 3 La (1 at 3.40 and 2 at 3.59 Å)", "Sn1": "4 Pd at 2.71 Å, 4 Sn (2 at 3.32 and 2 at 3.52 Å) and 4 La at 3.52 Å", "Sn2": "3 Pd (2 at 2.67 and 1 at 2.96 Å), 5 Sn (2 at 2.97, 2 at 3.32 and 1 at 3.52 Å) and 4 La (2 at 3.50 and 2 at 3.57 Å)", "Sn3": "3 Pd (1 at 2.60 and 2 at 2.72 Å), 2 Sn at 2.97 Å and 4 La (1 at 3.24, 1 at 3.55 and 2 at 3.56 Å)"}, "lowest_mixture_of_other_formulas": [{"formula": "La3Pd4Sn6", "space_group": "Pnma", "share_of_atoms": 0.65, "formation_energy_eV_per_atom": -0.867, "structure_is_from": "the Materials Project"}, {"formula": "LaPdSn3", "space_group": "Cmmm", "share_of_atoms": 0.25, "formation_energy_eV_per_atom": -0.699, "structure_is_from": "OQMD"}, {"formula": "PdSn", "space_group": "Pnma", "share_of_atoms": 0.1, "formation_energy_eV_per_atom": -0.503, "structure_is_from": "the Materials Project"}], "energy_above_that_mixture_meV_per_atom": -6}, "structure": {"cell": {"a": 10.964, "b": 12.961, "c": 6.638}, "sites": [["La", "8j", 0.2323, 0.3625, 0], ["Pd", "4a", 0, 0, 0.25], ["Pd", "8j", 0.1079, 0.638, 0], ["Sn", "4b", 0.5, 0, 0.25], ["Sn", "8g", 0, 0.2286, 0.25], ["Sn", "8j", 0.1603, 0.0954, 0]], "relaxed_in": "r²SCAN", "before_relaxation": {"source": "a calculated one from the Alexandria database", "space_group": "Ibam", "cell": {"a": 11.022, "b": 13.066, "c": 6.64}, "sites": [["La", "8j", 0.2306, 0.3605, 0], ["Pd", "4a", 0, 0, 0.25], ["Pd", "8j", 0.107, 0.6398, 0], ["Sn", "4b", 0.5, 0, 0.25], ["Sn", "8g", 0, 0.2259, 0.25], ["Sn", "8j", 0.1633, 0.0933, 0]]}}, "notes_on_the_results": {"notes": ["The relaxed crystal is itself among the listed phases, one from Alexandria.", "No lower state came from starting with parallel or opposed spins."]}, "run_times": {"relaxation_and_ground_state": ["The learned potential PET-MAD, first guess at the structure, which DFT may not use (20 atoms): 11 s on 4 vCPUs (Intel Xeon).", "r²SCAN single point, 2 runs (spin-polarised): 3 s (20 atoms, 24 k-points) and 4 s (40 atoms, 48 k-points, light settings) on one H100 GPU.", "r²SCAN single point, 8 runs (20 atoms): from 21 s (96 k-points, light settings) to 2.7 min (96 k-points, spin-polarised, light settings) on 4 vCPUs, summing to 12 min.", "r²SCAN single point (40 atoms, 48 k-points, spin-polarised, light settings): 38 s on 16 vCPUs (AMD EPYC).", "r²SCAN relaxation (20 atoms, 96 k-points, 6 steps): 57 s on 16 vCPUs (Intel Xeon).", "r²SCAN single point with band energies (20 atoms, 96 k-points, bands at 108 k-points): 4 s on one H100 GPU.", "r²SCAN single point with density of states (20 atoms, 45 k-points, 360-point k-mesh for the density of states): 4 s on one H100 GPU.", "r²SCAN+SOC single point with density of states (20 atoms, 45 k-points, 360-point k-mesh for the density of states): 71 s on 16 vCPUs (AMD EPYC).", "Together these used 92 vCPU-minutes and 14 s of an H100."]}}